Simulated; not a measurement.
{"formula": "MnSnO3", "space_group": "R-3", "property": "orbital make-up of the electronic states", "method": {"name": "r²SCAN+U (U = 1.7 eV on Mn), with Löwdin's projections of the states", "program": "our DFT code", "known_error": "In our tests on eleven compounds of Cr to Ni, VASP's U, which acts on other orbitals than our DFT code's, gave the d states 1 to 9 points more of the valence edge, in one made the lowest empty state another band's, and moved the d states' centre up by up to 0.4 eV and the anion's p down by up to 0.6 in the five where those were compared, while another choice of orbitals often changes a share by 10 to 60% of itself."}, "notes": ["Our DFT code projects the states on free atoms' orbitals, made orthogonal by Löwdin's method, and our own script averages over energy, so counts and shares are approximate.", "A shell's centre is the mean energy of the middle 80% of its filled states, over all its element's atoms, and its marks are the means around their 10% and 90% points. Its count includes its share of the bonds, so a formally empty shell has one too.", "What a shell has below the lowest energy that is counted, as in the 2s bands of N, O and F, is left out, so its count can be short.", "Energies are from the valence-band top, and states are counted down to −12 eV, or −17 for Sn 5s. A shell may have gaps between its marks, so its centre is a mean and needn't be a level. Weight in a distant band can pull a mark far out, and the centre too.", "The U lowers the filled states of the shell that it acts on and raises the empty ones, so these figures depend on its size.", "The shares of the highest filled and the lowest empty state are means over any states that are degenerate with them. Those within 0.3 eV can differ, since a flatter band nearby can outweigh that state.", "These states are calculated without spin–orbit coupling, which would split Sn 5p.", "The remaining notes are on the crystal's structure and ground state.", "In our tests on oxides of divalent Mn or Ni, the gap in r²SCAN with a U was mostly too narrow, by up to 1.8 eV.", "r²SCAN+U can choose the wrong magnetic order, or give one to a crystal that really has none."], "caution": "Some of these results are doubtful; see the notes after them.", "structure": {"cell": {"a": 5.377, "c": 14.504}, "sites": [["Mn", "6c", 0, 0, 0.137], ["Sn", "6c", 0, 0, 0.3486], ["O", "18f", 0.0174, 0.3088, 0.254]], "relaxed_in": "r²SCAN+U (U = 1.7 eV on Mn)", "starting_structure": "a measured one from the Crystallography Open Database"}, "values": {"filled_shells": {"Mn 3d": {"electrons_per_atom": 5.2, "centre_eV": -2.23, "lower_mark_eV": -4.5, "upper_mark_eV": -0.3}, "Sn 5s": {"electrons_per_atom": 0.6, "centre_eV": -7.35, "lower_mark_eV": -7.9, "upper_mark_eV": -4.9}, "Sn 5p": {"electrons_per_atom": 0.9, "centre_eV": -4.85, "lower_mark_eV": -5.9, "upper_mark_eV": -2.7}, "O 2p": {"electrons_per_atom": 5.1, "centre_eV": -3.47, "lower_mark_eV": -6.2, "upper_mark_eV": -1.4}}, "shares_within_0.3_eV_of_the_valence_band_top_percent": {"Mn 3d": 50, "O 2p": 46, "Sn 5p": 1, "the rest": 3}, "shares_within_0.3_eV_of_the_conduction_band_bottom_percent": {"Sn 5s": 29, "O 2p": 12, "Sn 5p": 1, "the rest": 57}, "shares_of_the_highest_filled_state_percent": {"O 2p": 51, "Mn 3d": 46, "the rest": 3}, "shares_of_the_lowest_empty_state_percent": {"Sn 5s": 29, "O 2p": 8, "Sn 5p": 1, "the rest": 62}}, "ground_state": {"method": "r²SCAN+U", "program": "our DFT code", "energy_above_hull_meV_per_atom": 1, "magnetic_order": "antiferromagnetic"}, "notes_on_the_results": {"notes": ["The rest of the states lies in shells that aren't named, such as most elements' outer s, or in no orbital, as between the atoms. At the conduction-band bottom it is so large that the named shells are a poor description. Most metals' empty p shells aren't projected on, so their neighbours' counts and shares take in part of that weight."]}, "run_times": {"this_property": ["Our DFT code, r²SCAN+U single point with density of states (10 atoms, 6×6×6 k-mesh, 13×13×13 k-mesh for the density of states, spin-polarised): 37 s on 16 vCPUs (AMD EPYC)."]}}